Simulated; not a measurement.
{"formula": "C8H5N5", "space_group": "P-1", "property": "electric field gradients and quadrupole couplings", "method": {"name": "r²SCAN+rVV10", "program": "dft", "known_error": "In our tests on 74 crystals, 83 quadrupole couplings of various elements lay typically 10% from the measured ones, and within 25% four times in five, though small ones can be far off."}, "notes": ["The gradients are for atoms at rest. Vzz is the tensor's principal value of largest size. A coupling is the size of eQVzz/h, for the isotope's tabulated quadrupole moment Q (Stone, IAEA, INDC(NDS)-0833, 2021). A site's number counts its element's sites in the structure's order.", "Our tests had no ²H, and no ¹⁴N in a molecule. Where water or a CH₃, NH₃ or NH₄ group turns, a measured coupling is an average, and can be far smaller.", "The remaining notes are on the crystal's structure and ground state.", "In a crystal of molecules, the gap in r²SCAN+rVV10 was typically 35 to 45% narrower than by G₀W₀ in our tests."], "structure": {"cell": {"a": 6.444, "b": 6.449, "c": 10.089, "alpha": 79.81, "beta": 83.67, "gamma": 75.56}, "sites": [["C", "2i", 0.016, 0.1632, 0.1388], ["C", "2i", 0.0335, 0.7194, 0.7382], ["C", "2i", 0.1088, 0.7161, 0.9731], ["C", "2i", 0.207, 0.6204, 0.3767], ["C", "2i", 0.3597, 0.8298, 0.6146], ["C", "2i", 0.3727, 0.2952, 0.7832], ["C", "2i", 0.4101, 0.489, 0.7086], ["C", "2i", 0.403, 0.468, 0.3606], ["H", "2i", 0.0071, 0.4374, 0.2367], ["H", "2i", 0.0186, 0.9971, 0.8357], ["H", "2i", 0.061, 0.184, 0.3441], ["H", "2i", 0.1869, 0.1422, 0.1068], ["H", "2i", 0.2766, 0.9964, 0.5848], ["N", "2i", 0.0479, 0.7478, 0.3916], ["N", "2i", 0.2111, 0.6173, 0.0602], ["N", "2i", 0.2597, 0.6823, 0.6902], ["N", "2i", 0.3481, 0.1319, 0.8436], ["N", "2i", 0.4369, 0.2554, 0.4181]], "relaxed_in": "r²SCAN+rVV10", "starting_structure": "a measured one from the Crystallography Open Database"}, "values": {"sites": {"C1": {"Vzz_1e21_V_per_m2": 2.07, "asymmetry": 0.67}, "C2": {"Vzz_1e21_V_per_m2": 3.81, "asymmetry": 0.53}, "C3": {"Vzz_1e21_V_per_m2": -3.84, "asymmetry": 0.04}, "C4": {"Vzz_1e21_V_per_m2": -3.5, "asymmetry": 0.02}, "C5": {"Vzz_1e21_V_per_m2": -3.03, "asymmetry": 0.16}, "C6": {"Vzz_1e21_V_per_m2": -3.03, "asymmetry": 0.02}, "C7": {"Vzz_1e21_V_per_m2": 1.78, "asymmetry": 0.18}, "C8": {"Vzz_1e21_V_per_m2": 0.65, "asymmetry": 0.29}, "H1": {"Vzz_1e21_V_per_m2": 2.64, "asymmetry": 0.07, "isotope": "2H", "quadrupole_coupling_size_MHz": 0.183, "highest_NQR_line_MHz": 0.14}, "H2": {"Vzz_1e21_V_per_m2": 2.65, "asymmetry": 0.04, "isotope": "2H", "quadrupole_coupling_size_MHz": 0.183, "highest_NQR_line_MHz": 0.139}, "H3": {"Vzz_1e21_V_per_m2": 2.65, "asymmetry": 0.07, "isotope": "2H", "quadrupole_coupling_size_MHz": 0.183, "highest_NQR_line_MHz": 0.141}, "H4": {"Vzz_1e21_V_per_m2": 2.64, "asymmetry": 0.05, "isotope": "2H", "quadrupole_coupling_size_MHz": 0.182, "highest_NQR_line_MHz": 0.139}, "H5": {"Vzz_1e21_V_per_m2": 2.7, "asymmetry": 0.07, "isotope": "2H", "quadrupole_coupling_size_MHz": 0.186, "highest_NQR_line_MHz": 0.143}, "N1": {"Vzz_1e21_V_per_m2": -8.03, "asymmetry": 0.26, "Vzz_axis": "towards a neighbouring C", "isotope": "14N", "quadrupole_coupling_size_MHz": 3.97, "highest_NQR_line_MHz": 3.24}, "N2": {"Vzz_1e21_V_per_m2": -8.13, "asymmetry": 0.11, "Vzz_axis": "towards a neighbouring C", "isotope": "14N", "quadrupole_coupling_size_MHz": 4.02, "highest_NQR_line_MHz": 3.12}, "N3": {"Vzz_1e21_V_per_m2": -4.96, "asymmetry": 0.32, "Vzz_axis": "at 89° to its shortest bond (to C)", "isotope": "14N", "quadrupole_coupling_size_MHz": 2.45, "highest_NQR_line_MHz": 2.03}, "N4": {"Vzz_1e21_V_per_m2": -8.41, "asymmetry": 0.32, "Vzz_axis": "towards a neighbouring C", "isotope": "14N", "quadrupole_coupling_size_MHz": 4.15, "highest_NQR_line_MHz": 3.44}, "N5": {"Vzz_1e21_V_per_m2": -8.29, "asymmetry": 0.07, "Vzz_axis": "at 48° to its shortest bond (to C)", "isotope": "14N", "quadrupole_coupling_size_MHz": 4.1, "highest_NQR_line_MHz": 3.15}}}, "ground_state": {"method": "r²SCAN+rVV10", "program": "dft", "energy_above_hull_meV_per_atom": 326, "magnetic_order": "none"}, "notes_on_the_results": {"notes": ["By Löwdin's projections, N2's p orbital along the axis of Vzz holds 1.50 electrons, and the two across it 1.11 each on average; N4's p orbital along the axis of Vzz holds 1.49 electrons, and the two across it 1.09 each on average; N5's p orbital along the axis of Vzz holds 1.57 electrons, and the two across it 1.15 each on average. These counts move charge from anions to cations, so they compare only between sites with like neighbours, and to about 0.03 electron. In our tests such counts followed large changes of a gradient, but not always those of about 10%.", "The remaining notes are on the crystal's structure and ground state.", "Its volume ends 7% smaller than in the measured structure from which it began. The calculation leaves out thermal and zero-point expansion."]}, "run_times": {"this_property": ["r²SCAN+rVV10 single point with electric field gradients (36 atoms, 108 k-points): 19 s on 16 vCPUs (Intel Xeon).", "r²SCAN+rVV10 single point (36 atoms, 108 k-points): 29 s on 16 vCPUs (AMD EPYC).", "Together these used 13 vCPU-minutes."]}}